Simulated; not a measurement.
{"formula": "CaLa2In", "space_group": "P4/mmm", "property": "Bader charges", "method": {"name": "r²SCAN, with Bader's analysis of the density", "program": "our DFT code", "known_error": "In our tests on over 100 crystals, our DFT code's and VASP's mean charges of an element differed by 0.01 e in the median, and by about 0.3 e at most, in perchlorates, where our DFT code's match a calculation with all the electrons."}, "notes": ["A Bader charge is not an oxidation state: in a salt it's usually smaller, and in an alloy it also counts how the atoms share the space.", "Our own script averages the atoms' charges, and gives any maximum of the density on a bond between two like atoms of a non-metal or metalloid to those atoms.", "Electrons between the atoms, as in an electride, count as an atom's unless the density has a maximum there."], "structure": {"cell": {"a": 5.102, "c": 5.073}, "sites": [["Ca", "1a", 0, 0, 0], ["La", "2e", 0, 0.5, 0.5], ["In", "1c", 0.5, 0.5, 0]], "relaxed_in": "r²SCAN", "starting_structure": "a calculated one from the Alexandria database"}, "values": {"mean_charges_e": {"Ca": 1.13, "La": 0.47, "In": -2.08}, "mean_basin_volumes_Å3": {"Ca": 17.3, "La": 33.4, "In": 48.0}}, "ground_state": {"method": "r²SCAN", "program": "our DFT code", "energy_above_hull_meV_per_atom": 94, "magnetic_order": "none"}, "run_times": {"this_property": ["Our DFT code, r²SCAN single point with Bader charges (4 atoms, 1,600 k-points): 30 s on 4 vCPUs (Intel Xeon)."]}}